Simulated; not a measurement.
{"formula": "Sc2MgPd5", "space_group": "Pbam", "property": "electric field gradients and quadrupole couplings", "method": {"name": "r²SCAN", "program": "our DFT code", "known_error": "In our tests on 74 crystals, 83 quadrupole couplings of various elements lay typically 10% from the measured ones, and within 25% four times in five, though small ones can be far off."}, "notes": ["The gradients are for atoms at rest. Vzz is the tensor's principal value of largest size. A coupling is the size of eQVzz/h, for the isotope's tabulated quadrupole moment Q (Stone, IAEA, INDC(NDS)-0833, 2021). A site's number counts its element's sites in the structure's order."], "caution": "Some of these results are doubtful; see the notes after them.", "values": {"sites": {"Sc": {"Vzz_1e21_V_per_m2": -0.57, "asymmetry": 0.4, "Vzz_axis": "at 33° to its shortest bond (to Pd)", "isotope": "45Sc", "quadrupole_coupling_size_MHz": 3.05, "highest_NQR_line_MHz": 0.642}, "Mg": {"Vzz_1e21_V_per_m2": 0.82, "asymmetry": 0.18, "isotope": "25Mg", "quadrupole_coupling_size_MHz": 3.96, "highest_NQR_line_MHz": 1.18}, "Pd1": {"Vzz_1e21_V_per_m2": -9.56, "asymmetry": 0.36, "isotope": "105Pd", "quadrupole_coupling_size_MHz": 153, "highest_NQR_line_MHz": 44.7}, "Pd2": {"Vzz_1e21_V_per_m2": -7.26, "asymmetry": 0.18, "isotope": "105Pd", "quadrupole_coupling_size_MHz": 116, "highest_NQR_line_MHz": 34.5}, "Pd3": {"Vzz_1e21_V_per_m2": -9.71, "asymmetry": 0.42, "isotope": "105Pd", "quadrupole_coupling_size_MHz": 155, "highest_NQR_line_MHz": 45.0}}}, "structure": {"cell": {"a": 5.596, "b": 11.096, "c": 4.141}, "sites": [["Sc", "4g", 0.1858, 0.3586, 0], ["Mg", "2b", 0, 0, 0.5], ["Pd", "2d", 0, 0.5, 0.5], ["Pd", "4g", 0.2006, 0.1124, 0], ["Pd", "4h", 0.0618, 0.7519, 0.5]], "relaxed_in": "r²SCAN", "starting_structure": "a guess, made by putting other elements into another crystal's structure, and relaxing or resizing it with learned potentials"}, "ground_state": {"method": "r²SCAN", "program": "our DFT code", "energy_above_hull_meV_per_atom": 0, "magnetic_order": "none"}, "notes_on_the_results": {"notes": ["The gradient at Pd1, Pd2 and Pd3 is what is left of large parts that cancel. In our repeats of gradients over 0.3 × 10²¹ V/m² that passed our other checks, our DFT code's and VASP's sizes differed by over a quarter at 3 of 36 sites of Pd and 12 of 55 of Pt.", "At Mg, Pd1, Pd2 and Pd3, a coarser mesh of k-points may change the gradient by up to a quarter, or by 0.04 × 10²¹ V/m² where it is small."]}, "run_times": {"this_property": ["Our DFT code, r²SCAN single point with electric field gradients, 2 runs (16 atoms): 31 s (378 k-points) and 33 s (704 k-points) on 16 vCPUs (Intel Xeon)."]}}